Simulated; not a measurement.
{"formula": "Ca5(PO4)3F", "space_group": "P6_3/m", "property": "lattice thermal conductivity", "of": {"temperature_K": 600}, "method": {"name": "the phonons' Boltzmann equation with three-phonon, four-phonon and isotope scattering, and wave-like tunnelling between branches, on forces from r²SCAN", "program": "The DFT code, phono3py 4.13 and FourPhonon 1.3, with our own scripts for the force constants", "known_error": "In our tests near 300 K, some in PBEsol, crystals that were too anharmonic for this method or had imaginary modes came out at 0.3 to 4 times the measured value."}, "notes": ["An element's sites are numbered in the order in which the structure lists them.", "Wavevectors q are in the reciprocal axes of the conventional cell.", "The remaining notes are on the crystal's structure and ground state.", "The gap in r²SCAN is typically 20 to 30% too narrow, by our tests."], "caution": "Some of these results are doubtful; see the notes after them.", "values": {"conductivity_W_per_m_K": null}, "structure": {"cell": {"a": 9.365, "c": 6.869}, "sites": [["Ca", "4f", "1/3", "2/3", 0.0009], ["Ca", "6h", 0.0053, 0.2478, 0.25], ["P", "6h", 0.3986, 0.3686, 0.25], ["O", "6h", 0.1576, 0.6727, 0.25], ["O", "6h", 0.5333, 0.1225, 0.25], ["O", "12i", 0.0856, 0.3415, 0.5696], ["F", "2a", 0, 0, 0.25]], "relaxed_in": "r²SCAN", "starting_structure": "a measured one from the Crystallography Open Database"}, "measured": ["The measured thermal conductivity of the lattice is 2 W/(m K), a typical value, at room temperature, by stationary heat flow, on undoped and neodymium-doped single crystals (Hopkins et al., Technical Report AFAL-TR-70-249, 1970).", "Defects scatter too, so a real sample's value tends to lie below a perfect crystal's."], "ground_state": {"method": "r²SCAN", "program": "dft", "energy_above_hull_meV_per_atom": 0, "magnetic_order": "none"}, "notes_on_the_results": {"notes": ["The conductivity isn't settled, since at 600 K the calculated widths of its phonons are on average 14.3% of their frequencies, and we trust this perturbation theory only up to 8%. Without four-phonon scattering, whose calculated rates are unsure once they are so high, the mean width would be 7.2%. The fitted force constants give no imaginary phonon.", "The solution itself came to 1.11 W/(m K), as a mean over directions. That and the figures below may be far off, and count as no values. In our tests, crystals that were too anharmonic mostly came out at 0.4 to 0.9 times their measured conductivities, but CuI at 4 times. The force constants were fitted to the forces in 34 randomly displaced supercells, with Born charges found by perturbation theory with r²SCAN.", "By direction, the solution came to 1.11 W/(m K) in the plane of a and b, and 1.12 along c.", "The heat capacity is 2.95 MJ/(m³ K). In displacements as large as classical thermal motion's, the cubic forces are 20% of the harmonic ones. The strongest bonds set that figure, which says little of a loosely held atom. Over all the modes, most of which carry little heat, the phonons' widths are on average 14.3% of their frequencies, and would be 7.2% without four-phonon scattering. Four-phonon collisions make 41% of the scattering of those that carry the heat.", "Half of the heat is carried by phonons below 88 cm⁻¹, and nine tenths below 352, in a spectrum that reaches 1133 and whose widest gap runs from 613 to 955. Half is carried by free paths of over 0.80 nm, in modes that hold 1.0% of the heat capacity. Half is carried by phonons that are faster than 2.6 km/s, and half by those that live longer than 0.39 ps. These medians follow whichever modes still carry the heat, so more scattering can raise them.", "By frequency, in steps of 100 cm⁻¹ from zero, the shares of the heat are 56, 21, 8, 6, 2 and 2%, with 4% above 600. By branch, counted from the lowest at each wavevector, the first 6 carry 6, 23, 1, 3, 14 and 7%, and the other 120 together 46%.", "These are the 8 modes with the largest shares of the heat on this mesh of 125 wavevectors, each with its number of equivalent wavevectors, its frequency, speed and lifetime, and their joint share: branch 5 at q = (1/5, 0, 0), ×6, 56 cm⁻¹, 6.5 km/s, 1.3 ps, 13.1%; branch 2 at q = (1/5, 0, 0), ×6, 33 cm⁻¹, 3.9 km/s, 2.6 ps, 9.3%; branch 2 at q = (1/5, 1/5, 0), ×6, 56 cm⁻¹, 3.7 km/s, 2.4 ps, 6.3%; branch 6 at q = (1/5, 0, 1/5), ×12, 88 cm⁻¹, 4.5 km/s, 0.53 ps, 5.2%; branch 2 at q = (1/5, 0, 1/5), ×12, 49 cm⁻¹, 3.7 km/s, 0.39 ps, 2.6%; branch 1 at q = (1/5, 0, 1/5), ×12, 47 cm⁻¹, 3.5 km/s, 0.41 ps, 2.5%; branch 2 at q = (2/5, 0, 0), ×6, 62 cm⁻¹, 3.1 km/s, 1.4 ps, 2.3%; branch 4 at q = (2/5, 0, 1/5), ×12, 76 cm⁻¹, 3.3 km/s, 0.32 ps, 1.2%. The modes nearest Γ also stand for the longer waves that the mesh misses, so their shares, and those of the lowest frequencies, depend on the mesh. The four-phonon rates are sampled at random, so the lifetime and share of a mode that is scattered mostly that way can be far off.", "It would be 28% higher without four-phonon scattering, the same with one isotope of each element, and the same by relaxation times, which treat every collision as resisting the flow. Tunnelling between modes gives 77% of it, or 0.85 W/(m K), which is left out of the shares of the heat above. Our own correction for the longest sound waves, which phono3py's mesh samples poorly, gives 3% of the conductivity. In grains of 100 nm, whose walls scatter every phonon, it is 1.10 W/(m K), or 99% as much. Of the heat in those grains, tunnelling aside, half is carried below 88 cm⁻¹ and nine tenths below 357, and the lowest three branches carry 29%. With the bulk crystal's tunnelling, the conductivity within such a grain is 1.09 W/(m K) along a, 1.09 along b and 1.12 along c. Tunnelling isn't calculated again for the mean values without four-phonon scattering, with one isotope of each element and in grains, but is held at 0.85 W/(m K).", "By the fitted force constants, the lowest optical mode at Γ is 35 cm⁻¹, with 65% of its kinetic energy on O (43% on O3 and 16% on O2) and 31% on Ca (27% on Ca1); and the lowest mode of the waves that double the cell, at M, is 36 cm⁻¹, with 55% of its kinetic energy on O (42% on O3), 23% on F and 20% on Ca (13% on Ca1). Under 40 cm⁻¹ the fit can be off by tens of cm⁻¹, and can hide a weak instability.", "At 600 K its phonons are strongly damped. Heat then also shifts their frequencies, which is left out, and can change the value by a third or more.", "A separate calculation of its harmonic spectrum, by frozen waves, found no imaginary mode at its own wavevectors."]}, "run_times": {"this_property": ["Drawing of randomly displaced supercells: 3 s on 4 vCPUs (Intel Xeon).", "r²SCAN single point, 38 runs: from 17 s (168 atoms, 2 k-points) to 55 s (210 atoms, 4 k-points) on 16 vCPUs, summing to 19 min.", "r²SCAN DFPT permittivity and Born charges with their ground state (42 atoms, 36 k-points, further k-points of its own for the field's response): 40 s on 16 vCPUs (AMD EPYC).", "phono3py and FourPhonon, phonon Boltzmann transport with three-phonon scattering and randomly sampled four-phonon processes, after a fit of force constants to given forces (42 atoms, 125 three-phonon q-points): 6.2 min on 16 vCPUs (AMD EPYC).", "Together these used 7.0 vCPU-hours."]}}